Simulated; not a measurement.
{"formula": "Ba2Ag3Sn6", "space_group": "P-62m", "property": "Mössbauer parameters", "of": {"nucleus": "119Sn"}, "method": {"name": "r²SCAN", "program": "our DFT code", "known_error": "In our tests its isomer shifts missed 27 measured ones by 0.12 mm/s on average, and its splittings were typically a quarter off, and too large for tin(II)."}, "notes": ["The parameters are for atoms at rest. Velocities are for the γ ray of 23.87 keV. The splitting has the sign of eQVzz, for the excited level's tabulated quadrupole moment Q of −132 mb (Stone, IAEA, INDC(NDS)-0833, 2021). A site's number counts its element's sites in the structure's order.", "The isomer shift is against CaSnO₃ or SnO₂, from the density at the nucleus by a straight line that is fitted to the measured shifts of 27 sites. How well it ranks similar crystals hasn't been tested.", "Spin–orbit coupling is left out, which can move the gradients at and beside Sn. In our tests it moved some heavy elements' by next to nothing, and Bi's in Bi₂Se₃ by over half."], "structure": {"cell": {"a": 8.581, "c": 4.901}, "sites": [["Ba", "2c", "1/3", "2/3", 0], ["Ag", "3g", 0.3541, 0, 0.5], ["Sn", "3f", 0.2004, 0, 0], ["Sn", "3g", 0.6791, 0, 0.5]], "relaxed_in": "r²SCAN", "starting_structure": "a calculated one from the Alexandria database"}, "values": {"sites": {"Sn1": {"isomer_shift_mm_per_s": 2.41, "quadrupole_splitting_mm_per_s": -0.41, "Vzz_1e21_V_per_m2": 4.72, "asymmetry": 0.51, "Vzz_axis": "at right angles to c"}, "Sn2": {"isomer_shift_mm_per_s": 2.22, "quadrupole_splitting_mm_per_s": -0.83, "Vzz_1e21_V_per_m2": 9.92, "asymmetry": 0.2, "Vzz_axis": "along c"}}, "mean_isomer_shift_mm_per_s": 2.32}, "ground_state": {"method": "r²SCAN", "program": "our DFT code", "energy_above_hull_meV_per_atom": 99, "magnetic_order": "none"}, "repeats": [{"of": "a Mössbauer calculation", "report": ["Mössbauer parameters of ¹¹⁹Sn, by VASP in r²SCAN, for the crystal at rest and without moments. Every atom is held where it was in our DFT code's calculation of the quadrupole splitting.", "Sn1: quadrupole splitting −0.42 mm/s, from Vzz = +4.71 at right angles to c and η = 0.63.", "Sn2: quadrupole splitting −0.80 mm/s, from Vzz = +9.56 along c and η = 0.20.", "Vzz is in 10²¹ V/m², and the splitting is for Q = −132 mb.", "Spin–orbit coupling is left out, which can move the gradients at and beside Sn.", "By ABINIT in r²SCAN, with every atom held where it was in our DFT code's calculation, the isomer shift of ¹¹⁹Sn is +2.42 mm/s at Sn1 and +2.22 mm/s at Sn2, with a mean of +2.32. ABINIT freezes the core electrons, so it has a straight-line calibration of its own, which misses 27 measured sites by 0.12 mm/s on average.", "ABINIT's shift is for our DFT code's structure, and comes from a line of its own, fitted to nearly the same measured crystals. The number of sites follows from the structure, which the repeat holds, so it isn't checked."]}], "notes_on_the_results": {"notes": ["By Löwdin's projections, Sn1's valence shell holds 1.53 s and 2.56 p electrons, of which the p orbital along the axis of Vzz holds 0.80 electrons, and the two across it 0.88 each on average; Sn2's valence shell holds 1.56 s and 2.87 p electrons, of which the p orbital along the axis of Vzz holds 0.84 electrons, and the two across it 1.02 each on average. These counts move charge from anions to cations, so they compare only between sites with like neighbours, and to about 0.03 electron. In our tests an imbalance of under 0.2 electron followed the gradient poorly. In a few test crystals an s electron was worth about +3.6 mm/s of shift, and a p electron −0.4."]}, "run_times": {"this_property": ["Our DFT code, r²SCAN single point with electric field gradients (11 atoms, 832 k-points): 15 s on 16 vCPUs (AMD EPYC).", "Our DFT code, r²SCAN single point with electric field gradients (11 atoms, 360 k-points): 33 s on 4 vCPUs (AMD EPYC).", "Our DFT code, r²SCAN single point (11 atoms, 360 k-points): 39 s on 4 vCPUs (AMD EPYC).", "Together these used 8.8 vCPU-minutes."]}}